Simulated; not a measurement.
{"formula": "V4CoAuC2", "space_group": "P-6m2", "property": "Bader charges", "method": {"name": "r²SCAN, with Bader's analysis of the density", "program": "our DFT code", "known_error": "In our tests on over 100 crystals, our DFT code's and VASP's mean charges of an element differed by 0.01 e in the median, and by about 0.3 e at most, in perchlorates, where our DFT code's match a calculation with all the electrons."}, "notes": ["Sites are numbered by element in the order of the structure's list, and are given only where an element's atoms differ by 0.05 e or more.", "A Bader charge is not an oxidation state: in a salt it's usually smaller, and in an alloy it also counts how the atoms share the space.", "Our own script averages the atoms' charges, and gives any maximum of the density on a bond between two like atoms of a non-metal or metalloid to those atoms.", "Electrons between the atoms, as in an electride, count as an atom's unless the density has a maximum there.", "The values leave out spin–orbit coupling.", "The remaining notes are on the crystal's structure and ground state.", "r²SCAN puts the magnetic metals Cr, Fe and Co too low in energy beside many of their compounds, so one that has been made can seem unstable, most of all where that element is among its competing phases.", "r²SCAN can give a metal moments that are too large, or that the real one lacks, and can choose the wrong order."], "structure": {"cell": {"a": 2.887, "c": 12.934}, "sites": [["V", "2g", 0, 0, 0.325], ["V", "2h", "1/3", "2/3", 0.1533], ["Co", "1a", 0, 0, 0], ["Au", "1d", "1/3", "2/3", 0.5], ["C", "2i", "2/3", "1/3", 0.2402]], "relaxed_in": "r²SCAN", "starting_structure": "a calculated one from the Open Quantum Materials Database"}, "values": {"mean_charges_e": {"V": 1.27, "Co": -0.68, "Au": -0.83, "C": -1.78}, "charges_of_unlike_sites_e": {"V1": 1.32, "V2": 1.22}, "mean_basin_volumes_Å3": {"V": 9.2, "Co": 15.9, "Au": 20.1, "C": 10.3}}, "ground_state": {"method": "r²SCAN", "program": "our DFT code", "energy_above_hull_meV_per_atom": 90, "magnetic_order": "antiferromagnetic"}, "run_times": {"this_property": ["Our DFT code, r²SCAN single point with Bader charges (16 atoms, 600 k-points, spin-polarised): 3.3 min on 16 vCPUs (Intel Xeon)."]}}